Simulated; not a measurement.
{"formula": "KTlO2", "space_group": "R-3m", "property": "band gap", "method": {"name": "HSE06, without phonons or spin–orbit coupling, but for the values that name the coupling", "program": "dft", "known_error": "In our tests on 150 semiconductors to which it gave 1 to 4 eV, HSE06 missed the measured gap by 0.3 eV on average, and was up to about 1 eV too narrow in ionic ones."}, "notes": ["The change that spin–orbit coupling makes to the gap is from HSE06 made self-consistent with it.", "Coordinates of k are in the reciprocal axes of the conventional cell."], "values": {"band_gap_eV": 2.08, "gap_type": "indirect", "valence_top_at": "zone-boundary point k = (0, 0, 1.5)", "conduction_bottom_at": "Γ", "least_direct_gap_eV": 2.2, "least_direct_gap_at": "Γ", "band_gap_with_spin_orbit_eV": 2.04, "least_direct_gap_with_spin_orbit_eV": 2.16}, "structure": {"cell": {"a": 3.449, "c": 18.302}, "sites": [["K", "3a", 0, 0, 0], ["Tl", "3b", 0, 0, 0.5], ["O", "6c", 0, 0, 0.232]], "relaxed_in": "r²SCAN", "starting_structure": "a calculated one from the Materials Project"}, "ground_state": {"method": "r²SCAN", "program": "dft", "energy_above_hull_meV_per_atom": 0, "band_gap_eV": 1.3, "band_gap_with_spin_orbit_eV": 1.25, "magnetic_order": "none"}, "run_times": {"this_property": ["HSE06 single point (4 atoms, 256 k-points): 9 s on 16 vCPUs (AMD EPYC).", "HSE06 single point with band energies (4 atoms, 64 k-points, bands at 1 k-point): 6 s on 16 vCPUs (AMD EPYC).", "HSE06+SOC single point with band energies (4 atoms, 64 k-points, bands at 1 k-point): 21 s on 16 vCPUs (AMD EPYC).", "Together these used 9.6 vCPU-minutes."]}}